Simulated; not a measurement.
{"fragment": "SiHBr3", "formula": "SiHBr3", "face": "NbSi₂(10-12)", "about": "Part of a network of reactions for the thermal atomic layer deposition of NbSi2 on itself. The slab was cut from the crystal at rev-vdW-DF2's lattice (a = 4.810, c = 6.607 Å), and is 7.6 Å thick, with its lowest 52% of atoms held and Si outermost. In rev-vdW-DF2 it had the lowest surface energy, by only 1 to 3%, of 24 endings of 6 low-index faces that aren't polar, each in its smallest cell, at chemical potentials midway between those of the film's equilibria with its two neighbouring solids. In rev-vdW-DF2's tests of this slab with Cl, CO and an adatom, a finer k-mesh than the energies' moved an energy of adsorption by up to 0.006 eV (0.5%), a wider cell (where the site was the same) by 0.01 eV (1.0%), and more held layers by 0.03 eV (2.5%), where the percentages are of those energies' mean size.", "method": "Plane-wave PAW DFT. rev-vdW-DF2 made the structures and vibrations, from starts that learned potentials proposed, and r²SCAN+rVV10, optB88-vdW and RPBE are single points on those structures. optB88-vdW is close kin to rev-vdW-DF2, so their agreement shows little, and RPBE has no dispersion, so it binds large fragments too weakly. A star marks what is adsorbed. Each fragment is alone in its cell on a clean face, where a film that grows is crowded and rough. Energies are electronic, with no zero-point energy unless they say so. The slab is Nb27Si60, with its lowest 45 atoms held, in a cell of 1.53 nm² by 25 Å, with a dipole correction. Its k-mesh is 2×2 shifted for structures and 3×3 shifted for energies, which are extrapolated from a Gaussian smearing of 0.2 eV. Each energy had a search for lower electronic states. rev-vdW-DF2's also tested for a magnet, and the other methods have spin only where it found one. Free molecules and solids were relaxed in rev-vdW-DF2 too, in cells and meshes of their own, and each method has one cutoff for them and the slab. Atoms count as bonded within 1.22 times the sum of their covalent radii plus 0.1 Å, and hollows of different stacking aren't told apart. Wavenumbers are with the slab held still, so by the reduced mass the stretch of a bond to one of its atoms is too low, by up to about half where that atom is much the lighter.", "search": "The learned potential PET-MAD relaxed 112 starts, which were made by bringing the free molecule down onto the face, so a form that lies behind a barrier isn't among them. It then tried 64 changes to the lowest. Another learned potential relaxed 144 more starts. DFT relaxed 5 of the proposed structures.", "known_errors": ["Against 9 binding energies of H, O and small molecules on Ru, Rh and Ir, derived from measurements, the mean absolute error was 0.33 eV (29% of the mean size) in rev-vdW-DF2, 0.49 (43%) in r²SCAN+rVV10, 0.33 (29%) in optB88-vdW and 0.29 (25%) in RPBE. In rev-vdW-DF2, all of them were too strong. RPBE's error is mostly that of NH₃ and two alkanes, which it binds too weakly or not at all. In rev-vdW-DF2, 7 differences between them of over 0.2 eV (0.61 on average) were 25% off, and 100% had the right sign. So rev-vdW-DF2 missed our pass mark (0.2 eV and 25%, with differences under 50% off and 85% right in sign). Trends between faces are barely tested. No measured case had a halogen, a precursor or a large ligand, or was on Mo or a compound.", "A random 75 early fragments were searched again, about three times as hard and from another seed. In rev-vdW-DF2 that found a state over 0.1 eV lower (3% of a mean formation energy) in 6 of them, by at most 0.8 eV. The larger ones among them had had about 50 to 65 starts on PET-MAD, where later ones have 112."], "first_starts_that_became_something_else_on_PET-MAD": {"SiBr3* + H*": 9}, "adsorption_energy_eV": {"reaction": "SiHBr3(g) → SiHBr3*", "rev-vdW-DF2": -0.47, "r²SCAN+rVV10": -0.46, "optB88-vdW": -0.56, "RPBE": 0.35, "range": "0.91 eV, 198% of their mean size (0.10 eV without RPBE)", "signs": "differ, but only by RPBE's"}, "formation_energy_eV": {"reaction": "3 HBr(g) + SiH4(g) → SiHBr3* + 3 H2(g)", "rev-vdW-DF2": -2.77, "r²SCAN+rVV10": -2.87, "optB88-vdW": -2.92, "RPBE": -1.71, "range": "1.21 eV, 47% of their mean size (0.15 eV without RPBE)", "signs": "agree"}, "desorption": {"about": "Whole, by detailed balance with an ideal gas, assuming that every collision sticks with no barrier, on 15 sites a nm². It may react sooner. The adsorbate's atoms vibrate harmonically on a rigid slab, with imaginary modes and those under 50 cm⁻¹ raised to that, which understates the entropy of what is loosely bound.", "°C": [200, 300, 400], "rev-vdW-DF2_zero_point_change_on_adsorbing_eV": -0.01, "free_energy_of_adsorption_at_10_Pa_eV": {"rev-vdW-DF2": [0.79, 1.05, 1.29], "r²SCAN+rVV10": [0.8, 1.05, 1.3], "optB88-vdW": [0.7, 0.96, 1.21]}, "log10_rate_constant_per_s": {"rev-vdW-DF2": [12.1, 12.8, 13.3], "r²SCAN+rVV10": [12.2, 12.9, 13.4], "optB88-vdW": [11.2, 12.1, 12.7], "range": [1.0, 0.8, 0.7]}, "unbound_at_this_structure_or_too_weakly_bound_for_a_rate_in": ["RPBE"]}, "in_rev-vdW-DF2": {"bonded": "no bond to the slab", "bonds_to_the_slab_Å": "none, and the nearest contact is 2.33 Å", "own_bonds_Å": {"Br1–Si2": 2.22, "Si2–H3": 1.51, "Si2–Br4": 2.21, "Si2–Br5": 2.21}, "bader_charge_e": -0.07, "bader_charges_e": {"Br1": -0.64, "Si2": 2.49, "H3": -0.64, "Br4": -0.64, "Br5": -0.64}, "work_function_eV": {"clean": 4.98, "with_it": 4.87}, "largest_move_of_a_slab_atom_Å": 0.08, "wavenumbers_cm-1": "5 15 17 32 39 46 100 105 160 330 449 462 621 648 1981", "poses_and_their_eV_above_it_on_the_structures_mesh": [["no bond to the slab", 0.0], ["no bond to the slab", 0.04]], "structure_Å": "Br1 0.00 0.00 2.83; Si2 0.86 -2.03 2.61; H3 1.08 -2.32 1.15; Br4 -0.57 -3.55 3.38; Br5 2.81 -2.17 3.63"}, "doubts": ["Some of these results are doubtful; see the notes after them."], "notes_on_the_results": {"doubts": ["In DFT 3 of its 5 starts didn't stay whole, and the lowest of those became SiBr2* + Br* + H*, so this minimum may be a high and short-lived one, whose energy is no guide to how strongly the face binds it."]}, "run_times": ["a search for a fragment's poses with the learned potential PET-MAD (92 atoms): 669 s on 16 vCPUs (Intel Xeon).", "relaxations with a learned potential, and not DFT (92 atoms): 6 s on one shared H100.", "rev-vdW-DF2 relaxation of a slab, 6 runs (87 to 92 atoms): 33 to 812 s each on 16 vCPUs (AMD EPYC, Intel Xeon).", "rev-vdW-DF2 single point on a slab, with a search for lower electronic states, 3 runs (87 to 92 atoms): 16 to 175 s each on 16 vCPUs (AMD EPYC).", "r²SCAN+rVV10 single point on a slab, with a search for lower electronic states, 2 runs (87 to 92 atoms): 89 to 130 s each on 16 vCPUs (AMD EPYC).", "optB88-vdW single point on a slab, with a search for lower electronic states, 2 runs (87 to 92 atoms): 48 to 117 s each on 16 vCPUs (AMD EPYC, Intel Xeon).", "RPBE single point on a slab, with a search for lower electronic states, 2 runs (87 to 92 atoms): 24 to 43 s each on 16 vCPUs (AMD EPYC, Intel Xeon).", "rev-vdW-DF2 force constants of an adsorbate by finite differences in the DFT code (92 atoms): 439 s on 16 vCPUs (AMD EPYC)."]}